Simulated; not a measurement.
{"formula": "Rb3Sr2NpS6", "space_group": "C2/m", "property": "relaxed structure and formation energy", "method": {"name": "r²SCAN+rVV10", "program": "dft", "known_error": "On compounds of Pa to Cm in our tests, with or without rVV10, it missed over 50 measured formation enthalpies by 0.07 to 0.08 eV per atom and 147 volumes by 2.2% on average."}, "notes": ["A learned potential took the relaxation's first steps, and DFT finished it. No distortion of lower symmetry was looked for, except any that an order of spins or orbitals brings, so the crystal may be unstable against one.", "The values with spin–orbit coupling rest on a further run, with no atom moved and the spins started along c. All the others leave it out. With Pa to Cm we haven't tested the coupling's effect on the formation energy against measurement, and it can differ much between functionals and between programs.", "The hull is built from a list of measured and predicted phases of these elements, in the same method. Most of those were relaxed by a learned potential and then loosely by DFT, which in a few left the potential's cell as it was.", "In our tests the cohesive energies of Th to Cm missed by up to 1 eV per atom.", "A label such as Rb1 counts that element's sites, in the structure's order.", "The formation energy is relative to bcc Rb, fcc Sr (ferromagnetic in r²SCAN+rVV10, unlike the real metal; the moments lower that metal by about 8 meV per Sr atom), α-Np and orthorhombic S₈.", "Our list of phases has no other structure of this formula, so none was compared.", "A partly filled 5f shell has several states in r²SCAN, and a calculation can end in one that is up to 0.1 eV per atom above the lowest, with another gap and another ranking of the magnetic orders.", "The moments on neptunium are the spins alone, without the orbital moment, which opposes the spin and is usually as large or larger. The real moments on neptunium, and their order, may be quite different, or they may vanish.", "Neptunium has no stable isotope, so this crystal is radioactive.", "r²SCAN+rVV10 can choose the wrong magnetic order, or give one to a crystal that really has none."], "values": {"formation_energy_eV_per_atom": -1.867, "energy_above_hull_meV_per_atom": 12, "cohesive_energy_eV_per_atom": 4.35, "band_gap_eV": 0.81, "gap_is_direct": false, "least_direct_gap_eV": 0.83, "density_g_per_cm3": 4.07, "volume_Å3_per_atom": 29.31, "magnetic_order": "antiferromagnetic", "kind_of_order_is_decided_in_this_method": true, "net_moment_μB_per_formula_unit": 0.0, "formation_energy_with_spin_orbit_eV_per_atom": -1.876, "band_gap_with_spin_orbit_eV": 0.81, "dimensions_of_bonding": 3, "is_polar": false, "nearest_neighbours_Å": {"Np–S": 2.65, "Sr–S": 2.98, "Rb–S": 3.26}, "neighbours": {"Rb1": "6 S (4 at 3.26 and 2 at 3.54 Å) [RbS₆ octahedron, angles 71 to 109°]", "Rb2": "6 S (2 at 3.27, 2 at 3.30 and 2 at 3.47 Å) [RbS₆ octahedron, angles 70 to 104°]", "Sr": "6 S (2 at 2.98 and 4 at 2.99 Å) [SrS₆ octahedron, angles 77 to 97°]", "Np": "6 S at 2.65 Å [NpS₆ octahedron]", "S1": "1 Np at 2.65 Å, 2 Sr at 2.99 Å and 3 Rb (2 at 3.30 and 1 at 3.54 Å)", "S2": "1 Np at 2.65 Å, 2 Sr at 2.98 and 2.99 Å and 3 Rb (1 at 3.26, 1 at 3.27 and 1 at 3.47 Å)"}, "lowest_mixture_of_other_formulas": [{"formula": "Rb2NpS3", "space_group": "C2/m", "share_of_atoms": 0.5, "formation_energy_eV_per_atom": -1.73, "structure_is_from": "Alexandria"}, {"formula": "SrS", "space_group": "Fm-3m", "share_of_atoms": 0.333, "formation_energy_eV_per_atom": -2.489, "structure_is_from": "the Materials Project"}, {"formula": "Rb2S2", "space_group": "P-62m", "share_of_atoms": 0.167, "formation_energy_eV_per_atom": -1.103, "structure_is_from": "the Materials Project"}], "energy_above_that_mixture_meV_per_atom": 12}, "structure": {"cell": {"a": 7.321, "b": 12.663, "c": 7.97, "beta": 107.83}, "sites": [["Rb", "2a", 0, 0, 0], ["Rb", "4g", 0, 0.3262, 0], ["Sr", "4h", 0, 0.1662, 0.5], ["Np", "2d", 0, 0.5, 0.5], ["S", "4i", 0.2704, 0, 0.7005], ["S", "8j", 0.2157, 0.3506, 0.6985]], "relaxed_in": "r²SCAN+rVV10", "before_relaxation": {"source": "a calculated one from the Alexandria database", "space_group": "C2/m", "cell": {"a": 7.411, "b": 12.822, "c": 8.044, "beta": 107.98}, "sites": [["Rb", "2a", 0, 0, 0], ["Rb", "4g", 0, 0.3287, 0], ["Sr", "4h", 0, 0.1664, 0.5], ["Np", "2d", 0, 0.5, 0.5], ["S", "4i", 0.2698, 0, 0.6959], ["S", "8j", 0.2141, 0.3512, 0.6957]]}}, "notes_on_the_results": {"notes": ["Through its 6 S, Sr shares edges with 3 Sr and 3 Np. Through its 6 S, Np shares edges with 6 Sr. That count leaves out Rb.", "The relaxed crystal is itself among the listed phases, one from Alexandria.", "Its gap is called direct or indirect in the zone of the magnetic cell, which is twice as large as the crystal's primitive cell and folds its bands. r²SCAN puts the filled 5f levels of neptunium too high and the empty ones too low, so the real gap may be much wider than r²SCAN's."]}, "run_times": {"relaxation_and_ground_state": ["The learned potential PET-OMat, first guess at the structure, which DFT may not use (12 atoms): 12 s on 4 vCPUs (Intel Xeon).", "r²SCAN+rVV10 single point, 5 runs (12 atoms): from 15 s (32 k-points, light settings) to 99 s (24 k-points, spin-polarised) on 4 vCPUs (AMD EPYC), summing to 4.5 min.", "r²SCAN+rVV10 single point, 11 runs (spin-polarised): from 22 s (12 atoms, 42 k-points, light settings) to 3.4 min (24 atoms, 72 k-points) on 16 vCPUs (AMD EPYC), summing to 11 min.", "r²SCAN+rVV10 single point, 2 runs (24 atoms, 75 k-points, spin-polarised): 2.4 to 2.5 min each on 32 vCPUs (AMD EPYC).", "r²SCAN+rVV10 relaxation, 2 runs (spin-polarised): 1.9 min (12 atoms, 63 k-points, 5 steps) and 2.6 min (24 atoms, 32 k-points, 2 steps) on 16 vCPUs (AMD EPYC).", "r²SCAN+rVV10 relaxation (24 atoms, 32 k-points, spin-polarised, 2 steps): 2.6 min on 32 vCPUs (AMD EPYC).", "r²SCAN+rVV10 single point with band energies, 3 runs (24 atoms, spin-polarised): from 1.9 min (24 k-points, bands at 11 k-points) to 3.7 min (72 k-points, bands at 141 k-points) on 16 vCPUs (AMD EPYC), summing to 8.3 min.", "r²SCAN+rVV10+SOC single point with band energies (24 atoms, 24 k-points, bands at 11 k-points): 10 min on 16 vCPUs (AMD EPYC).", "Together these used 13 vCPU-hours."]}}